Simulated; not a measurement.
{"formula": "NH4(HF)3F", "space_group": "R3c", "property": "band gap under pressure", "method": {"name": "r²SCAN+rVV10, from cells of slightly less and more volume with the shape and atoms relaxed, at 0 K", "program": "dft", "known_error": "In our tests of r²SCAN on nine mostly stiff crystals without moments, the gap's dE/d ln V was on average 1.0 eV from the measured one and its dE/dP 7 meV per GPa, though a soft crystal's error per GPa can be many times that."}, "notes": ["Its molecules, chains or layers are only weakly bound to one another, so the modulus, and any slope per GPa, is rough.", "The remaining notes are on the crystal's structure and ground state.", "In a crystal of molecules, the gap in r²SCAN+rVV10 was typically 35 to 45% narrower than by G₀W₀ in our tests."], "values": {"gap_slope_with_pressure_meV_per_GPa": 140, "gap_slope_with_log_volume_eV": -2.81, "least_direct_gap_slope_with_log_volume_eV": -2.81, "hydrostatic_bulk_modulus_GPa": 20.0}, "structure": {"cell": {"a": 7.616, "c": 11.594}, "sites": [["N", "6a", 0, 0, 0], ["H", "6a", 0, 0, 0.0883], ["H", "18b", 0.0077, 0.1899, 0.2574], ["H", "18b", 0.0119, 0.1332, 0.9718], ["F", "6a", 0, 0, 0.2472], ["F", "18b", 0.0151, 0.3214, 0.266]], "relaxed_in": "r²SCAN+rVV10", "starting_structure": "a measured one from the Crystallography Open Database"}, "ground_state": {"method": "r²SCAN+rVV10", "program": "dft", "energy_above_hull_meV_per_atom": 0, "band_gap_eV": 8.23, "magnetic_order": "none"}, "notes_on_the_results": {"notes": ["With 2% less and more volume (steps of 0.02 in ln V), and the shape and atoms relaxed, the pressure changes by +0.43 and −0.37 GPa, which is a bulk modulus of 20.0 GPa. Each 1% of volume changes a by 0.19% and c by 0.62%.", "The r²SCAN+rVV10 gap changes by +57 meV when squeezed and by −55 meV when stretched, so dE/d ln V is −2.81 eV and dE/dP is 140.4 meV per GPa.", "The gap stays direct, so the least direct gap has nearly the same slope.", "The remaining notes are on the crystal's structure and ground state.", "Its volume ends 8% smaller than in the measured structure from which it began. The calculation leaves out thermal and zero-point expansion."]}, "run_times": {"this_property": ["r²SCAN+rVV10 relaxation in a fixed cell, 7 runs (24 atoms, 200 k-points): from 6 s (3 steps) to 21 s (2 steps) on 16 vCPUs, summing to 75 s.", "r²SCAN+rVV10 single point with band energies, 3 runs (24 atoms, 50 k-points, bands at 27 k-points): 4 to 5 s each on 16 vCPUs, summing to 14 s.", "Together these used 24 vCPU-minutes."]}}